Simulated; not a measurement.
{"material": "bilayer SnBi₂Se₄", "family": "van der Waals bilayers", "design": {"layer": "SnBi2Se4"}, "joint": "bilayer SnBi₂Se₄", "method": "Two layers in vacuum, at 0 K, with their atoms and lattice relaxed in r²SCAN+rVV10 (PAW, 500 eV, and 700 eV for the lattice). They are also pressed up to 1.2 Å closer and relaxed again, and the lower minimum is kept. Stiffnesses are those between the layers' centres of mass, with each plane of atoms free to move as a whole, and that for shear is the mean of two directions. The parted layers keep the joint's lattice. Where a crystal has two unlike gaps that alternate, only one is calculated. Band gaps are found on a k-mesh, where any spin–orbit shift is r²SCAN's, and any shift to HSE06 is interpolated from a mesh that may be coarser. Energies and forces have no spin–orbit coupling or dipole correction. No other stacking, magnetic order or charge-density wave is sought.", "check_against_measurements": {"summary": "Against the shear modes of few-layer graphene, hBN and 18 stacks of chalcogenides, measured by Raman scattering or pump and probe, the mean shear stiffness was 38% off in a change between two of them, and it met the check's bar only without Bi₂Te₃ (Zhao et al., 2014), which had been set aside beforehand. It was too low in every case, and by 26 to 62% in the tellurides, among them MnBi₂Te₄ (Bartram et al., 2022), the only magnet or ternary, and one crystal's softer direction was threefold off (Froehlicher et al., 2017). Against breathing modes the normal stiffness was too low in 17 of 20 crystals, and most of its error is from Bi₂Te₃ and MnBi₂Te₄, whose measurements others contradict. The gap was 0.15 Å wider on average than 26 bulk crystals' (Crystallography Open Database), or 0.08 Å without the four whose outermost atoms are pnictogens. The work of separation missed its bar, and at 0.19 J/m² off in a change did no better than predicting none.", "properties": {"shear stiffness": {"bar": "met", "least_change_taken_as_resolved": "40%"}, "normal stiffness": {"bar": "missed, with an error in a change of 76% on all 20 crystals, against a bar of 28%, and 104% for predicting no change", "least_change_taken_as_resolved": "80%"}, "gap between the layers": {"bar": "missed, with an error in a change of 0.33 Å, against a bar of 0.15, and 0.64 for predicting no change", "least_change_taken_as_resolved": "0.35 Å"}}, "failed": {"work of separation": "an error in a change of 0.19 J/m², against a bar of 0.10 and 0.19 for predicting no change"}}, "start": "The layers began as they lie in a library's structure of the crystal, which a learned potential had relaxed. The library doesn't list that structure as measured. Their gap began at 3.18 Å. Once relaxed, they were pressed 1.2 Å closer and relaxed again, which led to the same energy, within 0.002 J/m².", "spins": "The calculation has no spin polarisation.", "k_mesh": [15, 15], "values": {"normal_stiffness_GPa_per_nm": 35.6, "breathing_mode_per_cm": 14.5, "breathing_mode_share_of_rigid_motion": 0.98, "shear_stiffness_GPa_per_nm": 17.4, "shear_modes_per_cm": [10.1, 10.1], "gap_between_outermost_nuclei_angstrom": 2.779, "nearest_atoms": "Se–Se", "nearest_distance_angstrom": 3.67, "work_of_separation_J_per_m2": 0.302, "rigid_pull_angstrom_and_J_per_m2": [[-0.359, 0.0373], [-0.179, 0.008], [0.001, 0.0], [0.181, 0.0061], [0.361, 0.0211], [0.541, 0.041], [0.721, 0.0632], [0.901, 0.0858], [1.081, 0.1077]], "one_layer_as_it_lies_in_the_joint": {"method": "HSE06 plus r²SCAN's spin–orbit shift", "band_gap_eV": 0.56}, "bilayer": {"method": "HSE06 plus r²SCAN's spin–orbit shift", "band_gap_eV": 0.45}}, "structure_before_relaxing": {"lattice_angstrom": [[4.2223, 0.0, 0.0], [-2.1112, 3.6567, 0.0], [0.0, 0.0, 38.88]], "symbols": ["Bi", "Se", "Se", "Sn", "Se", "Bi", "Se", "Bi", "Se", "Se", "Sn", "Se", "Bi", "Se"], "positions_angstrom": [[0.0, 0.0, 8.91], [0.0, 2.438, 7.365], [2.111, 1.219, 10.863], [0.0, 2.438, 12.607], [0.0, 0.0, 14.35], [2.111, 1.219, 16.303], [0.0, 2.438, 17.848], [2.111, 1.219, 22.577], [0.0, 0.0, 21.032], [0.0, 2.438, 24.53], [0.0, 0.0, 26.273], [2.111, 1.219, 28.017], [0.0, 2.438, 29.97], [0.0, 0.0, 31.515]], "layer": [0, 0, 0, 0, 0, 0, 0, 1, 1, 1, 1, 1, 1, 1]}, "structure": {"lattice_angstrom": [[4.1608, 0.0, 0.0], [-2.0804, 3.6033, 0.0], [0.0, 0.0, 37.8]], "symbols": ["Bi", "Se", "Se", "Sn", "Se", "Bi", "Se", "Bi", "Se", "Se", "Sn", "Se", "Bi", "Se"], "positions_angstrom": [[0.0, 0.0, 8.555], [0.0, 2.402, 7.023], [2.08, 1.201, 10.508], [0.0, 2.402, 12.266], [0.0, 0.0, 14.023], [2.08, 1.201, 15.973], [0.0, 2.402, 17.51], [2.08, 1.201, 21.826], [0.0, 0.0, 20.289], [0.0, 2.402, 23.776], [0.0, 0.0, 25.533], [2.08, 1.201, 27.291], [0.0, 2.402, 29.244], [0.0, 0.0, 30.776]], "layer": [0, 0, 0, 0, 0, 0, 0, 1, 1, 1, 1, 1, 1, 1]}, "run_times": ["r²SCAN+rVV10 relaxation of the lattice in the DFT code, 2 runs (14 atoms): 105 to 129 s each on 16 vCPUs (AMD EPYC).", "r²SCAN+rVV10 relaxation, 3 runs (7 to 14 atoms): 10 to 41 s each on 16 vCPUs (AMD EPYC, Intel Xeon).", "r²SCAN+rVV10 single points, 9 runs (14 atoms): 93 to 1,086 s each on 16 vCPUs (AMD EPYC).", "r²SCAN+rVV10 band edges, 4 runs (7 to 14 atoms): 10 to 20 s each on 16 vCPUs (AMD EPYC).", "r²SCAN spin–orbit band edges (7 atoms): 58 s on 16 vCPUs (AMD EPYC).", "HSE06 band edges, 2 runs (7 to 14 atoms): 45 to 69 s each on 16 vCPUs (AMD EPYC).", "r²SCAN spin–orbit band edges (14 atoms): 50 s on 60 vCPUs (AMD EPYC)."]}